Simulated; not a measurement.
{"formula": "Ni2Pd6Zn", "space_group": "Fmmm", "property": "relaxed structure and formation energy", "method": {"name": "r²SCAN", "program": "dft", "known_error": "On magnetic metals in our tests, it missed measured formation enthalpies by 0.08 eV per atom and volumes by 2% on average. Its competing phases and elements may have used any of our builds. Put on one zero, their energies agreed within 0.13 meV per atom in nine of ten, but about one magnetic run in fifty ended in another state."}, "notes": ["A learned potential took the relaxation's first steps, and DFT finished it. No distortion of lower symmetry was looked for, except any that an order of spins or orbitals brings, so the crystal may be unstable against one.", "The hull is built from a list of measured and predicted phases of these elements, in the same method. Most of those were relaxed by a learned potential and then loosely by DFT, which in a few left the potential's cell as it was.", "In our tests the cohesive energies of 22 transition metals missed by 0.4 eV per atom on average, and a compound carries its elements' errors in proportion.", "The states at the Fermi level are averaged over about 0.1 eV.", "A label such as Pd1 counts that element's sites, in the structure's order.", "The formation energy is relative to ferromagnetic fcc Ni, fcc Pd (ferromagnetic in r²SCAN, unlike the real metal; the moments lower that metal by about 10 meV per Pd atom) and hcp Zn.", "Our list of phases has no other structure of this formula, so none was compared.", "r²SCAN can give a metal moments that are too large, or that the real one lacks, and can choose the wrong order."], "structure": {"cell": {"a": 3.914, "b": 10.796, "c": 11.789}, "sites": [["Ni", "8i", 0, 0, 0.3314], ["Pd", "8h", 0, 0.3433, 0], ["Pd", "16m", 0, 0.1568, 0.1672], ["Zn", "4a", 0, 0, 0]], "relaxed_in": "r²SCAN", "before_relaxation": {"source": "a calculated one from the Alexandria database", "space_group": "Fmmm", "cell": {"a": 3.942, "b": 11.006, "c": 11.868}, "sites": [["Ni", "8i", 0, 0, 0.3289], ["Pd", "8h", 0, 0.3432, 0], ["Pd", "16m", 0, 0.158, 0.1666], ["Zn", "4a", 0, 0, 0]]}}, "values": {"formation_energy_eV_per_atom": -0.152, "energy_above_hull_meV_per_atom": 21, "cohesive_energy_eV_per_atom": 4.08, "band_gap_eV": 0.0, "states_at_fermi_level_per_eV_per_atom": 0.79, "unenhanced_sommerfeld_coefficient_mJ_per_K2_per_mol_of_atoms": 1.86, "density_g_per_cm3": 10.95, "volume_Å3_per_atom": 13.84, "magnetic_order": "ferromagnetic", "kind_of_order_is_decided_in_this_method": true, "net_moment_μB_per_formula_unit": 3.09, "dimensions_of_bonding": 3, "is_polar": false, "nearest_neighbours_Å": {"Ni–Pd": 2.57, "Pd–Zn": 2.59}, "neighbours": {"Ni": "8 Pd (2 at 2.57, 4 at 2.59 and 2 at 2.61 Å), 2 Ni at 2.74 Å and 2 Zn at 2.79 Å [cuboctahedron]", "Pd1": "2 Zn at 2.59 Å, 2 Ni at 2.61 Å and 8 Pd (4 at 2.78, 2 at 2.81 and 2 at 2.82 Å) [cuboctahedron]", "Pd2": "3 Ni (1 at 2.57 and 2 at 2.59 Å), 1 Zn at 2.60 Å and 8 Pd at 2.76 to 2.82 Å [cuboctahedron]", "Zn": "8 Pd (4 at 2.59 and 4 at 2.60 Å) and 4 Ni at 2.79 Å [cuboctahedron]"}, "shortest_distances_of_other_pairs_Å": {"Zn–Zn": 3.91}, "lowest_mixture_of_other_formulas": [{"formula": "NiPd3", "space_group": "P4/mmm", "share_of_atoms": 0.593, "formation_energy_eV_per_atom": -0.023, "structure_is_by_analogy": true}, {"formula": "Pd2Zn", "space_group": "Pnma", "share_of_atoms": 0.333, "formation_energy_eV_per_atom": -0.48, "structure_is_from": "the Materials Project"}, {"formula": "Ni", "share_of_atoms": 0.074}], "energy_above_that_mixture_meV_per_atom": 21}, "run_times": {"relaxation_and_ground_state": ["The learned potential PET-OMat, first guess at the structure, which DFT may not use (9 atoms): 9 s on 4 vCPUs (Intel Xeon).", "r²SCAN single point, 5 runs (9 atoms): from 13 s (81 k-points, spin-polarised) to 46 s (375 k-points, spin-polarised, light settings) on 4 vCPUs (AMD EPYC), summing to 2.1 min.", "r²SCAN single point, 11 runs (spin-polarised): from 14 s to 81 s (both of those: 18 atoms, 192 k-points, light settings) on 16 vCPUs (AMD EPYC), summing to 6.6 min.", "r²SCAN relaxation, 2 runs (spin-polarised): 15 s (9 atoms, 375 k-points, 6 steps) and 47 s (18 atoms, 450 k-points, 4 steps) on 16 vCPUs (AMD EPYC).", "r²SCAN single point (18 atoms, 192 k-points, spin-polarised, light settings): 35 s on 16 vCPUs (AMD EPYC).", "r²SCAN single point with band energies (9 atoms, 900 k-points, bands at 373 k-points, spin-polarised): 43 s on 16 vCPUs (AMD EPYC).", "Together these used 2.5 vCPU-hours."]}}